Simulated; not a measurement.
{"formula": "YSi", "space_group": "Cmcm", "property": "relaxed structure and ground state", "method": {"name": "PBEsol", "program": "dft", "in_general": "The crystal is relaxed with density functional theory in a plane-wave PAW code, using PBEsol, a GGA functional, with spin. DFT starts from a learned potential's guess (PET-MAD or PET-OMat) where that lies near the starting structure, and from the starting structure too where the guess goes far. A few collinear magnetic orders are tried wherever a moment survives, and the relaxation keeps the starting symmetry unless such an order lowers it. All this is at 0 K, for perfectly ordered crystals, without zero-point energy, spin–orbit coupling, a Hubbard U or long-range dispersion forces."}, "structure": {"cell": {"a": 4.234, "b": 10.457, "c": 3.806}, "sites": [["Y", "4c", 0, 0.1404, 0.25], ["Si", "4c", 0, 0.4238, 0.25]], "relaxed_in": "PBEsol", "starting_structure": "a calculated one from the Materials Project", "before_relaxation": {"space_group": "Cmcm", "cell": {"a": 4.287, "b": 10.568, "c": 3.834}, "sites": [["Y", "4c", 0, 0.1406, 0.25], ["Si", "4c", 0, 0.4245, 0.25]]}}, "values": {"volume_Å3_per_atom": 21.07, "density_g_per_cm3": 4.61, "formation_energy_eV_per_atom": -0.93, "band_gap_eV": 0.0, "magnetic_order": "none"}, "notes_on_the_results": {"notes": ["Relaxed YSi: space group Cmcm, 4 atoms in the primitive cell, 21.07 Å³ per atom, 4.61 g/cm³", "Neighbours: Y has 7 Si (4 at 2.92, 1 at 2.96 and 2 at 3.10 Å) and 6 Y (2 at 3.50 and 4 at 3.66 Å). Si has 2 Si at 2.48 Å (100° apart) and 7 Y (4 at 2.92, 1 at 2.96 and 2 at 3.10 Å).", "Formation energy: −0.930 eV per atom, from hcp Y (space group P6_3/mmc) and Si (space group Fd-3m).", "Magnetism: no moments. No lower state came from starting with parallel or opposed spins.", "Band gap (PBEsol): none, so it is a metal. The density of states at the Fermi level, averaged over about 0.1 eV, is 0.53 per eV per atom."]}, "run_times": {"this_calculation": ["PBEsol single point, 12 runs: from 3 s (4 atoms, 120 k-points, spin-polarised) to 7 s (8 atoms, 200 k-points, spin-polarised, light settings) on 4 vCPUs (AMD EPYC), summing to 48 s.", "PBEsol relaxation (4 atoms, 448 k-points, 6 steps): 6 s on 4 vCPUs (AMD EPYC).", "PBEsol relaxation (4 atoms, 2,600 k-points, 5 steps): 8 s on 16 vCPUs (AMD EPYC).", "PBEsol single point with band energies (4 atoms, 480 k-points, bands at 415 k-points): 5 s on 4 vCPUs (AMD EPYC).", "Together these used 6.1 vCPU-minutes."]}}